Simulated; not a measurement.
{"formula": "MnPt2Te6", "space_group": "C2/m", "property": "electric field gradients and quadrupole couplings", "method": {"name": "r²SCAN+rVV10", "program": "dft", "known_error": "These runs use the DFT code's usual PAW data, as the ground state did."}, "notes": ["The gradients are for atoms at rest. Vzz is the tensor's principal value of largest size. A coupling is the size of eQVzz/h, for the isotope's tabulated quadrupole moment Q (Stone, IAEA, INDC(NDS)-0833, 2021). A site's number counts its element's sites in the structure's order.", "Spin–orbit coupling is left out, which can move the gradients at and beside Pt and Te. In our tests it moved some heavy elements' by next to nothing, and Bi's in Bi₂Se₃ by over half.", "We haven't compared a gradient at Pt with measurement, so the known error doesn't cover it.", "The gradients are those of the magnetic state, whose order, uneven filling of the orbitals or slight distortion can give a site a gradient or an asymmetry that the structure's symmetry forbids. Where it makes a site's atoms differ, the largest is given. An NQR line leaves out the hyperfine field of that order, which would split it.", "The remaining notes are on the crystal's structure and ground state.", "r²SCAN+rVV10 can give a metal moments that are too large, or that the real one lacks, and can choose the wrong order."], "caution": "Some of these results are doubtful; see the notes after them.", "values": {"sites": {"Mn": {"Vzz_1e21_V_per_m2": 1.09, "asymmetry": 0.46, "isotope": "55Mn", "quadrupole_coupling_size_MHz": 8.7, "highest_NQR_line_MHz": 2.51}, "Pt": {"Vzz_1e21_V_per_m2": 5.99, "asymmetry": 0.52, "Vzz_axis": "along a"}, "Te1": {"Vzz_1e21_V_per_m2": -20.5, "asymmetry": 0.05}, "Te2": {"Vzz_1e21_V_per_m2": -5.6, "asymmetry": 0.34}, "Te3": {"Vzz_1e21_V_per_m2": 17.7, "asymmetry": 0.31}}}, "structure": {"cell": {"a": 12.263, "b": 3.958, "c": 10.942, "beta": 113.1}, "sites": [["Mn", "2a", 0, 0, 0], ["Pt", "4i", 0.3343, 0, 0.6663], ["Te", "4i", 0.0044, 0, 0.252], ["Te", "4i", 0.3253, 0, 0.4181], ["Te", "4i", 0.3353, 0, 0.9133]], "relaxed_in": "r²SCAN+rVV10", "starting_structure": "a calculated one from the Alexandria database"}, "ground_state": {"method": "r²SCAN+rVV10", "program": "dft", "energy_above_hull_meV_per_atom": 35, "magnetic_order": "ferromagnetic"}, "notes_on_the_results": {"notes": ["By Löwdin's projections in the DFT code, Pt's d orbitals hold 8.88 electrons, and dxy + dx²−y² − (dxz + dyz)/2 − dz² is −0.01, with z along the axis of Vzz. These counts move charge from anions to cations, so they compare only between sites with like neighbours, and to about 0.03 electron. A positive imbalance makes Vzz more positive, but uneven p orbitals, which aren't counted, often outweigh it.", "The gradient at Pt is what is left of large parts that cancel.", "At Mn, Te1, Te2 and Te3, a coarser mesh of k-points may change the gradient by up to a quarter, or by 0.04 × 10²¹ V/m² where it is small.", "The remaining notes are on the crystal's structure and ground state.", "Spin–orbit coupling takes the ground state's density of states at the Fermi level from 0.28 to 0.34 per eV per atom."]}, "run_times": {"this_property": ["r²SCAN+rVV10 single point with electric field gradients (9 atoms, 1,800 k-points, spin-polarised): 4.5 min on 16 vCPUs (Intel Xeon).", "r²SCAN+rVV10 single point with electric field gradients on a coarser k-mesh as a check (9 atoms, 800 k-points, spin-polarised): 2.5 min on 16 vCPUs (Intel Xeon).", "r²SCAN+rVV10 single point (9 atoms, 432 k-points, spin-polarised): 59 s on 16 vCPUs (AMD EPYC).", "Together these used 2.1 vCPU-hours."]}}